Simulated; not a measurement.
{"material": "amorphous Y₅₅Hf₄₅ oxynitride with 27% N", "nominal_atomic_percent": {"Hf": 17.86, "N": 16.28, "O": 44.03, "Y": 21.83}, "how_its_cells_were_made": "The learned potential PET-MAD-S 1.6 cooled 6 melts of about 101 atoms (starting temperature 4400 to 4500 K) at 96 to 290 K/ps, with its pressure corrected to DFT's, to 45% of their starting temperature, and then to 300 K in a few ps. VASP, in r²SCAN+rVV10 without spin, then relaxed each glass's atoms and volume at 0 K. Springs kept the hot anions from pairing. So fast a quench leaves more disorder than a real glass has, and the composition may really crystallise or unmix.", "cell": "Number 1 of 6. One cell's values scatter about the glass's.", "atoms_in_the_cell": {"Hf": 18, "N": 16, "O": 45, "Y": 22}, "structure": {"method": "A learned potential's quench, last relaxed in r²SCAN+rVV10 by our DFT code.", "cubic_cell_side_angstrom": 11.306, "positions_angstrom": {"Hf": [[3.88, 8.33, 7.32], [10.72, 1.84, 6.03], [1.87, 5.63, 5.35], [2.47, 10.73, 8.9], [0.44, 9.97, 6.08], [0.35, 7.12, 2.33], [9.86, 7.28, 5.77], [10.95, 1.6, 2.36], [2.36, 0.11, 4.1], [9.35, 9.04, 3.07], [8.83, 0.24, 0.49], [3.31, 8.06, 11.05], [6.92, 9.47, 5.55], [8.14, 0.91, 7.67], [0.84, 7.51, 8.34], [6.4, 9.24, 1.97], [2.75, 5.29, 9.84], [7.43, 7.09, 8.09]], "N": [[1.73, 1.27, 2.57], [7.82, 7.69, 6.15], [11.23, 3.53, 1.99], [1.44, 5.69, 3.38], [9.95, 2.06, 4.21], [7.91, 8.01, 1.62], [9.02, 2.69, 7.39], [7.24, 0.14, 6.02], [1.06, 0.61, 5.74], [2.79, 7.32, 9.2], [3.34, 6.94, 5.87], [4.89, 9.45, 5.77], [7.4, 9.77, 3.66], [1.89, 9.32, 7.52], [0.37, 6.37, 6.56], [9.91, 6.97, 3.64]], "O": [[6.87, 5.02, 7.76], [9.25, 6.18, 8.43], [5.4, 7.58, 2.83], [2.64, 9.99, 10.77], [6.97, 5.11, 2.06], [5.92, 1.07, 2.65], [5.97, 5.11, 4.99], [1.89, 7.88, 1.09], [4.42, 10.0, 8.52], [3.62, 4.11, 8.51], [11.17, 8.27, 9.93], [3.75, 10.35, 2.91], [4.28, 3.08, 2.22], [7.79, 8.89, 9.12], [9.65, 9.76, 11.22], [5.47, 2.73, 6.67], [5.23, 8.64, 0.15], [11.17, 9.07, 2.19], [10.6, 6.41, 0.82], [1.71, 9.49, 4.57], [9.48, 11.09, 2.43], [10.87, 0.89, 0.37], [7.12, 2.93, 4.01], [0.8, 5.49, 9.27], [8.49, 1.97, 1.45], [6.3, 3.47, 10.69], [6.99, 10.71, 0.63], [3.23, 4.11, 5.47], [5.39, 7.17, 7.98], [2.04, 4.11, 0.04], [10.61, 8.63, 7.31], [3.98, 6.09, 11.29], [0.54, 11.03, 9.45], [3.7, 1.23, 5.11], [8.8, 0.51, 9.68], [10.11, 9.3, 4.95], [0.56, 2.61, 7.92], [6.31, 0.82, 8.61], [9.17, 5.21, 5.59], [0.46, 3.7, 5.63], [9.92, 3.63, 9.93], [10.04, 0.11, 7.24], [3.3, 1.13, 8.16], [4.63, 0.79, 10.81], [7.43, 6.31, 10.33]], "Y": [[7.91, 4.32, 9.51], [10.75, 1.64, 9.46], [4.82, 5.24, 6.83], [2.39, 2.48, 6.69], [7.88, 0.85, 3.73], [10.68, 4.61, 7.65], [6.0, 10.35, 10.01], [4.92, 2.35, 9.36], [7.21, 6.42, 3.74], [3.72, 8.41, 4.08], [11.2, 4.55, 0.01], [2.19, 3.75, 2.2], [6.02, 6.4, 0.65], [4.08, 0.82, 1.59], [10.48, 4.44, 3.91], [5.02, 0.35, 6.73], [4.97, 2.98, 4.38], [9.86, 9.83, 8.93], [6.62, 3.02, 1.6], [0.54, 9.93, 0.28], [7.57, 3.77, 5.98], [9.11, 7.61, 11.03]]}}, "density": {"method": "The volume that VASP's r²SCAN+rVV10 gave after the learned potential's quench.", "known_error": "It was 4% from the measured density (root mean square) in 45 oxide glasses and dense films.", "g_per_cm3": 7.02}, "thermal_conductivity": {"method": "Calculated by the harmonic theory of Allen and Feldman, in r²SCAN+rVV10 without spin, by our plane-wave PAW DFT code. That relaxed the cell's atoms again at its volume, to 0.003 eV/Å, and found its force constants by perturbation theory, at 500 eV and Γ. They were interpolated to 4×4×4 wavevectors, with the long-ranged forces of the Born charges. A mode's diffusivity sums its couplings to the others by the heat flux, and we gave that sum's delta function a Gaussian's standard deviation of 0.99 meV, which is four spacings of the lower half of the modes. The modes have Bose–Einstein statistics, and the structure is frozen at every temperature. Anharmonicity, the long free paths of sound waves, any electrons' heat and a film's interfaces are left out.", "known_error": "It usually reads low, and it failed its check on films. For about 55 bulk oxide glasses at room temperature, it gave a median 0.8 of the measured value, and 0.65 to 1.1 for eight in ten. About a quarter of those were measured as diffusivities, which we multiplied by our own heat capacities. For 19 oxide and nitride films the median was 0.8 too, but that range was 0.5 to 1.6, and it predicted the changes between one laboratory's films no better than assuming none. In–Zn and In–Ga–Zn oxides read 0.45 to 0.75, and no oxide of Hf or Zr could be checked. Other temperatures are nearly unchecked, and the cold values can be much lower still, as Si₃N₄'s was at 100 K.", "at_300_k_w_per_m_k": 0.791, "along_x_y_and_z_at_300_k_w_per_m_k": [0.793, 0.771, 0.808], "by_temperature_w_per_m_k": {"100 K": 0.425, "150 K": 0.568, "200 K": 0.669, "250 K": 0.741, "300 K": 0.791, "400 K": 0.852, "500 K": 0.885, "600 K": 0.905}}, "dielectric_response": {"method": "Perturbation theory in r²SCAN+rVV10 by our DFT code, on a shifted 2×2×2 mesh, with the ions' part from the harmonic modes at Γ. One soft mode can dominate that part in a cell.", "known_error": "These weren't themselves checked against measurements. In 356 oxide cells both constants were a median 2% above those of a method in VASP, whose static constant erred by about 25% against measured oxides. That one was 1.6 to 1.8 times too high for five of nine films with much La or Zr, and only 0.4 to 0.6 of the four highest measured constants, those of Nb₂O₅, SrTa₂O₆, LaLuO₃ and a bismuth borate.", "electronic_dielectric_constant": 4.66, "static_dielectric_constant": 20.7, "mean_born_charges_e": {"Hf": 4.44, "N": -3.0, "O": -2.55, "Y": 3.78}}, "notes_on_the_results": {"remarks": ["1 of the 6 melts showed Bragg peaks at first, and ended amorphous only when cooled again, faster."]}, "run_times": ["r²SCAN+rVV10 relaxation, perturbation theory with a field and Allen–Feldman sums in our DFT code (101 atoms): 856 s on 16 vCPUs (AMD EPYC)."]}